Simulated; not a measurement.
{"formula": "ReO3", "space_group": "Pm-3m", "property": "Bader charges", "method": {"name": "r²SCAN, with Bader's analysis of the density", "program": "our DFT code", "known_error": "In our tests on over 100 crystals, our DFT code's and VASP's mean charges of an element differed by 0.01 e in the median, and by about 0.3 e at most, in perchlorates, where our DFT code's match a calculation with all the electrons."}, "notes": ["A Bader charge is not an oxidation state: in a salt it's usually smaller, and in an alloy it also counts how the atoms share the space.", "Our own script averages the atoms' charges, and gives any maximum of the density on a bond between two like atoms of a non-metal or metalloid to those atoms.", "Electrons between the atoms, as in an electride, count as an atom's unless the density has a maximum there.", "The values leave out spin–orbit coupling."], "values": {"mean_charges_e": {"Re": 2.98, "O": -0.99}, "mean_basin_volumes_Å3": {"Re": 9.2, "O": 13.8}}, "structure": {"cell": {"a": 3.746}, "sites": [["Re", "1a", 0, 0, 0], ["O", "3d", 0.5, 0, 0]], "relaxed_in": "r²SCAN", "starting_structure": "a calculated one from the Materials Project"}, "ground_state": {"method": "r²SCAN", "program": "our DFT code", "energy_above_hull_meV_per_atom": 0, "magnetic_order": "none"}, "notes_on_the_results": {"notes": ["The basins leave out 3% of the cell, where the density is under 0.001 electrons per bohr³.", "The remaining notes are on the crystal's structure and ground state.", "The crystal's relaxation began in space group Im-3 with 16 atoms in the primitive cell, and ended within 0.03 Å of the higher symmetry of space group Pm-3m."]}, "run_times": {"this_property": ["Our DFT code, r²SCAN single point with Bader charges (16 atoms, 8×8×8 k-mesh): 23 s on 4 vCPUs (AMD EPYC)."]}}